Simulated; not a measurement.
{"title": "On amorphous AlOF, one Al atom takes 1 NMe₂ in exchange for the surface's halide", "sort": "ligand exchange", "process": "A model of a step in thermal atomic layer etching. Materials and reagents are varied systematically, so this pair needn't be a known or workable etch.", "surface": "amorphous AlOF. The reacting atom is one of the top Al atoms, chosen for its bonds to F. As prepared it has 4 F and 2 O as neighbours, of which 1 F is terminal. But the starting surface here is a rebuilt form that a search found, 0.21 eV below the prepared one in r²SCAN+rVV10, in which the Al atom has 4 F and 2 O as neighbours. An O and an F have also traded sites about 5 Å from that atom, which gives 0.05 eV of that gain.", "notation": "Each energy is that of its equation's right side less the left, so it's negative where energy is released. What isn't in square brackets is a gas. NMe₂ is dimethylamide.", "series": [{"series": "On fluorides and fluorinated surfaces, a metal atom takes 1 NMe₂ in exchange for the surface's halide", "what_changes": "the surface", "here": "amorphous AlOF"}, {"series": "On amorphous AlOF, one Al atom takes 1 of an anionic ligand in exchange for the surface's halide", "what_changes": "the ligand", "here": "NMe₂"}, {"series": "On amorphous AlOF, one Al atom takes one NMe₂ after another", "what_changes": "their number", "here": 1}], "method": {"slab": "The slab is the lowest of 16 melts that were quenched within about 25 ps by the learned potential PET-MAD with D3(BJ). Both its sides were relaxed in r²SCAN+rVV10 before its lowest atoms were held. For this record DFT relaxed all but the 50 held atoms of the slab's 108 (Al₃₆O₃₆F₃₆), in a periodic cell of 11.80 by 11.80 Å at 90° (1.39 nm²) that is 30 Å high.", "dft": "Plane-wave PAW DFT in our DFT code, with a cutoff of 570 eV (around which the plane waves fade out), the Γ point alone, Gaussian smearing of 0.02 eV and a dipole correction. Each gas is one molecule in a box, at the same cutoff. Structures were converged on r²SCAN+rVV10's own forces, to 0.03 eV/Å unless a doubt says otherwise, by our optimiser, in which a learned potential only chooses the next point. Each energy is then a single point with a search for lower electronic states, magnetic ones included. The values in HSE06-D3(BJ), rev-vdW-DF2, RPBE and ωB97M-V are such single points on r²SCAN+rVV10's structures, and not those methods' own minima or saddles. RPBE has no dispersion term, so can put a state that dispersion binds, as it does a large adsorbed molecule, far too high.", "search": "Each changed surface was searched with the potential PET-MAD-S 1.6, learned from r²SCAN without spin, with D3(BJ) added, in 432 to 672 relaxations from random starts, short hot dynamics, ligands placed anew and hops of anions. Only forms in which every ligand is whole and bonded to the reacting atom, and no other metal atom has moved by over 1.6 Å, were counted. Those counts include a deeper search, from new starts and with more moves of anions, for the starting surface, the surface with 1 NMe₂ on its Al atom and 1 F fewer and the surface without its Al atom and 3 F. The prepared surface stays the start unless DFT puts another form over 0.1 eV lower. A further search began from a form of the state before that DFT had relaxed. The vacancy was also searched without the limit on moves. More starts were then made from these states' forms and their relatives' (with other ligands, or more or fewer, on this slab or a like one), and most were first relaxed and ranked with a second learned potential. Such a start led DFT to the given form of [the starting surface], [the surface with 1 NMe₂ on its Al atom and 1 F fewer], [the surface without its Al atom and 3 F] and [the surface without its Al atom and 3 F, with its other metal atoms free to change sites]. This record's counts and times leave out that ranking, and the starts that weren't kept. Molecules' shapes and spins were searched with the learned potential OrbMol-v2. DFT relaxed the lowest one or few of each, and its own lowest is given. A lower form may exist."}, "known_errors": ["This sort missed our check against the temperatures at which chlorosilanes and TiCl₄ begin to etch fluoride powders, which tests only an order. Over 17 cases, the energy of an atom's whole removal from one flat face in r²SCAN+rVV10 put 28 of 38 like pairs (74%) in the measured order, where the mark was 75% and chance gives 50%. Those cases rest on seven slabs, and no other ligand or sort of surface was tested.", "A search with twice the effort and another seed led DFT to a form of one of the changed surfaces over 0.1 eV lower in 11 of 46 repeated cases (by up to 1.33 eV). Those repeats were made without any deeper search. On halides, slabs with 1.5 to 2.1 times the atoms changed 12 cases' energies by 0.076 eV on average (2.1% of their mean size), and by at most 0.22. VASP, on the same structures and where it found the same total moments, changed 26 cases' energies by 0.035 eV on average (1.3% of their mean size), and by at most 0.18. A finer k-mesh changed 24 cases' energies by 0.007 eV on average (0.2% of their mean size), and by at most 0.08.", "With two or more ligands on the atom, one search alone can miss a far lower form. ", "Molecules and crystals passed our check of the changes between like cases, against measured or tabulated enthalpies, which include the vibrations that these energies lack. r²SCAN+rVV10's mean errors, with their shares of the enthalpies' mean size, were 0.17 eV (5%) for 19 sublimations of halides, 0.10 eV (9%) for 13 gaseous dimers and adducts, 0.31 eV (33%) for 9 gas reactions that each exchange two to four F for Cl (half of it from InF₃ alone) and 0.33 eV (35%) for 4 reactions that form gaseous acetylacetonates. In the first two groups its values mostly lie above the enthalpies. On r²SCAN+rVV10's structures the four shares were 4, 8, 50 and 52% in HSE06-D3(BJ); 11, 10, 39 and 46% in rev-vdW-DF2; 43, 42, 41 and 53% in RPBE; 4, 5, 35 and 24% in ωB97M-V.", "Energies are electronic ones, extrapolated to no smearing, with no zero-point, thermal or entropy terms and no spin–orbit coupling. They hold for this slab and coverage, and the slab's size wasn't varied for this case.", "These are differences between minima. No barrier was calculated, nor any decomposition of the ligands, and each gas is the one written molecule, though some would condense or form larger ones."], "doubts": ["An amorphous surface has many unlike sites, and this is one site of one small model."], "values": [{"quantity": "energy to take up the last ligand from its acid", "definition": "[the starting surface] + HNMe₂ → [the surface with 1 NMe₂ on its Al atom and 1 F fewer] + HF", "eV": {"r²SCAN+rVV10": 0.73, "HSE06-D3(BJ)": 0.6, "rev-vdW-DF2": 0.69, "RPBE": 1.29, "ωB97M-V": 0.63}, "agreement": "The 4 methods with dispersion agree on the sign, and span 0.13 eV, or 18% of r²SCAN+rVV10's value. RPBE, without dispersion, has the same sign as r²SCAN+rVV10."}, {"quantity": "energy for the atom to leave with its ligands", "definition": "[the surface with 1 NMe₂ on its Al atom and 1 F fewer] → [the surface without its Al atom and 3 F] + AlF₂(NMe₂)", "eV": {"r²SCAN+rVV10": 5.73, "HSE06-D3(BJ)": 5.47, "rev-vdW-DF2": 4.75, "RPBE": 2.43, "ωB97M-V": 5.65}, "agreement": "The 4 methods with dispersion agree on the sign, and span 0.98 eV, or 17% of r²SCAN+rVV10's value. RPBE, without dispersion, has the same sign as r²SCAN+rVV10."}, {"quantity": "energy for the atom to leave as its plain halide", "definition": "[the starting surface] → [the surface without its Al atom and 3 F] + AlF₃", "eV": {"r²SCAN+rVV10": 5.57, "HSE06-D3(BJ)": 5.24, "rev-vdW-DF2": 4.59, "RPBE": 2.79, "ωB97M-V": 5.41}, "agreement": "The 4 methods with dispersion agree on the sign, and span 0.98 eV, or 18% of r²SCAN+rVV10's value. RPBE, without dispersion, has the same sign as r²SCAN+rVV10."}, {"quantity": "energy of the whole removal from this site", "definition": "[the starting surface] + HNMe₂ → [the surface without its Al atom and 3 F] + AlF₂(NMe₂) + HF", "eV": {"r²SCAN+rVV10": 6.46, "HSE06-D3(BJ)": 6.07, "rev-vdW-DF2": 5.43, "RPBE": 3.72, "ωB97M-V": 6.28}, "agreement": "The 4 methods with dispersion agree on the sign, and span 1.03 eV, or 16% of r²SCAN+rVV10's value. RPBE, without dispersion, has the same sign as r²SCAN+rVV10."}, {"quantity": "energy of the vacancy's healing", "definition": "[the surface without its Al atom and 3 F] → [the surface without its Al atom and 3 F, with its other metal atoms free to change sites]", "eV": {"HSE06-D3(BJ)": -0.72, "rev-vdW-DF2": -0.57, "RPBE": -0.14, "ωB97M-V": -0.73}}, {"quantity": "dimerisation energy of the product", "definition": "2 AlF₂(NMe₂) → (AlF₂(NMe₂))₂", "eV": {"r²SCAN+rVV10": -3.12, "HSE06-D3(BJ)": -2.99, "rev-vdW-DF2": -2.79, "RPBE": -2.22, "ωB97M-V": -3.02}, "agreement": "The 4 methods with dispersion agree on the sign, and span 0.33 eV, or 11% of r²SCAN+rVV10's value. RPBE, without dispersion, has the same sign as r²SCAN+rVV10."}, {"quantity": "energy to take up the last ligand from another reagent", "definition": "[the starting surface] + Ga(NMe₂)₃ → [the surface with 1 NMe₂ on its Al atom and 1 F fewer] + GaF(NMe₂)₂", "eV": {"r²SCAN+rVV10": -0.01, "HSE06-D3(BJ)": -0.08, "rev-vdW-DF2": -0.01, "RPBE": 0.38, "ωB97M-V": -0.07}, "agreement": "The 4 methods with dispersion agree on the sign, and span 0.07 eV."}, {"quantity": "energy of the whole removal from this site by that reagent", "definition": "[the starting surface] + Ga(NMe₂)₃ → [the surface without its Al atom and 3 F] + AlF₂(NMe₂) + GaF(NMe₂)₂", "eV": {"r²SCAN+rVV10": 5.72, "HSE06-D3(BJ)": 5.38, "rev-vdW-DF2": 4.74, "RPBE": 2.8, "ωB97M-V": 5.58}, "agreement": "The 4 methods with dispersion agree on the sign, and span 0.98 eV, or 17% of r²SCAN+rVV10's value. RPBE, without dispersion, has the same sign as r²SCAN+rVV10."}], "notes": ["Around the vacancy, 1 of the surface's own O has changed site. That state's energy includes this, on which the methods can differ much.", "The energies of leaving and removal are to the vacancy at the atom's own site. Adding the energy of healing gives them once its neighbours have moved."], "states": {"about": "All of these are r²SCAN+rVV10's, unless a key names another method. An atom's number is its place in the cell, and a bonded neighbour is any atom within about 1.3 times the sum of the covalent radii. A slab's gap and edges are those of the whole thin slab at its k-points, surface states and underside included, so they aren't the material's own. Where a molecule has no bound empty level, its LUMO is a state of its box. The dipole is the whole cell's, and is positive where its positive end is on top. Numbers differ from state to state. Positions are those of the reacting atom, its ligands and their bonded neighbours, or of the atoms around a vacancy, with the vacuum along +z.", "each": [{"state": "the starting surface", "formula": "Al₃₆O₃₆F₃₆", "other_starts_relaxed_by_dft_lie_higher_by_eV": [0.05, 0.17, 0.21], "bonded_neighbours_Å": {"Al1": "F51 1.67, F59 1.93, F38 1.97, F57 2.10, O92 1.83, O83 1.92"}, "bonds_that_tie_it_to_the_surface_Å": {"Al1": [1.83, 1.92, 1.93, 1.97, 2.1]}, "bader_charges_e": {"Al1": 2.63}, "gap_eV": {"r²SCAN+rVV10": 4.72, "HSE06-D3(BJ)": 5.81}, "band_edges_from_the_vacuum_eV": {"r²SCAN+rVV10": {"highest_filled": -8.17, "lowest_empty": -3.46}, "HSE06-D3(BJ)": {"highest_filled": -9.03, "lowest_empty": -3.23}}, "dipole_e_Å": -0.18, "positions_Å": "Al1 8.30 4.44 13.32; F38 10.25 4.76 13.24; F51 8.59 3.05 14.20; F57 8.59 6.01 14.68; F59 6.50 4.71 13.95; O83 7.48 3.70 11.75; O92 8.21 5.95 12.31"}, {"state": "the surface with 1 NMe₂ on its Al atom and 1 F fewer", "formula": "Al₃₆C₂H₆NO₃₆F₃₅", "other_starts_relaxed_by_dft_lie_higher_by_eV": [0.11, 0.11, 0.24, 0.43, 0.75], "bonded_neighbours_Å": {"Al1": "F51 1.68, F38 1.93, F58 1.97, O91 1.85, O82 1.99, N108 2.12"}, "bonds_that_tie_it_to_the_surface_Å": {"Al1": [1.85, 1.93, 1.97, 1.99]}, "ligands'_bonds_to_metal_atoms_Å": ["NMe₂: N108–Al1 2.12, N108–Al3 1.90"], "rise_from_its_starting_place_Å": 0.07, "bader_charges_e": {"Al1": 2.61, "N108": -1.51, "sum over the ligands": -0.78}, "gap_eV": {"r²SCAN+rVV10": 4.49, "HSE06-D3(BJ)": 5.47}, "band_edges_from_the_vacuum_eV": {"r²SCAN+rVV10": {"highest_filled": -7.42, "lowest_empty": -2.93}, "HSE06-D3(BJ)": {"highest_filled": -8.16, "lowest_empty": -2.69}}, "dipole_e_Å": 0.23, "positions_Å": "Al1 8.33 4.46 13.40; Al3 8.04 7.26 13.65; F38 10.23 4.58 13.08; F51 8.54 3.01 14.22; F58 6.45 4.71 13.93; O82 7.48 3.70 11.76; O91 8.22 5.96 12.32; N108 8.70 5.96 14.86; C109 8.00 5.77 16.15; C110 10.11 6.24 15.19; H111 8.09 6.66 16.78; H112 8.43 4.92 16.68; H113 6.94 5.57 16.00; H114 10.63 5.35 15.56; H115 10.17 7.01 15.97; H116 10.66 6.63 14.33"}, {"state": "HNMe₂", "formula": "C₂H₇N", "bonded_neighbours_Å": {"H1": "N2 1.01"}, "bader_charges_e": {"H1": 0.34, "N2": -1.03}}, {"state": "HF", "formula": "HF", "bonded_neighbours_Å": {"H1": "F2 0.92"}, "bader_charges_e": {"H1": 0.72, "F2": -0.72}}, {"state": "the surface without its Al atom and 3 F", "formula": "Al₃₅O₃₆F₃₃", "other_starts_relaxed_by_dft_lie_higher_by_eV": [0.07, 0.2, 0.29, 0.48], "bonded_neighbours_Å": {"F53": "Al2 1.87, Al7 2.02, Al22 2.11", "F55": "Al20 1.65", "O79": "Al6 1.68, Al22 1.73", "F37": "Al30 1.81, Al2 2.04", "Al22": "O79 1.73, O78 1.76, O81 1.82, O70 1.88, F53 2.11", "Al2": "O77 1.79, O100 1.83, O98 1.85, F53 1.87, F37 2.04", "Al30": "O94 1.76, O83 1.76, F37 1.81, F41 1.97, F54 2.11", "Al7": "O77 1.74, O97 1.76, O70 1.77, O83 1.82, F53 2.02"}, "gap_eV": {"r²SCAN+rVV10": 4.29, "HSE06-D3(BJ)": 5.41}, "dipole_e_Å": -0.19, "positions_Å": "Al2 20.20 7.27 13.61; Al7 21.09 7.03 10.95; Al22 18.78 5.18 10.91; Al30 23.31 5.81 12.74; F37 21.96 6.26 13.87; F53 20.14 5.91 12.34; F55 18.23 4.63 14.16; O79 19.24 3.65 11.57"}, {"state": "AlF₂(NMe₂)", "formula": "AlC₂H₆NF₂", "bonded_neighbours_Å": {"Al1": "F2 1.64, F3 1.64, N4 1.75"}, "bader_charges_e": {"Al1": 2.54, "F2": -0.88, "F3": -0.88, "N4": -1.55}, "homo_lumo_gap_eV": {"r²SCAN+rVV10": 4.54, "HSE06-D3(BJ)": 5.19}, "positions_Å": "Al1 7.34 8.30 8.03; F2 6.17 8.47 9.17; F3 6.91 8.30 6.44; N4 9.01 8.14 8.49; C5 10.10 7.99 7.54; C6 9.47 8.13 9.87; H7 9.72 8.00 6.52; H8 10.64 7.04 7.70; H9 10.83 8.80 7.64; H10 10.18 8.95 10.06; H11 9.99 7.19 10.11; H12 8.63 8.24 10.56"}, {"state": "AlF₃", "formula": "AlF₃", "bonded_neighbours_Å": {"Al1": "F4 1.63, F3 1.63, F2 1.63"}, "bader_charges_e": {"Al1": 2.6, "F4": -0.87}}, {"state": "the surface without its Al atom and 3 F, with its other metal atoms free to change sites", "formula": "Al₃₅O₃₆F₃₃", "other_starts_relaxed_by_dft_lie_higher_by_eV": [0.17, 0.2, 0.35, 0.63, 0.95, 1.04], "bonded_neighbours_Å": {"Al34": "F50 1.65, O79 1.75, O88 1.78, O98 1.83", "F50": "Al34 1.65", "O88": "Al34 1.78, Al7 1.92, Al2 2.00, Al22 2.03", "O79": "Al34 1.75, Al6 1.76, Al22 1.91", "Al2": "O77 1.76, O98 1.86, O88 2.00, F54 1.80, F37 1.88", "F37": "Al30 1.85, Al2 1.88", "Al20": "F40 1.66, O81 1.78, O86 1.79, O98 1.84", "Al30": "O83 1.74, O94 1.74, F37 1.85, F41 1.93, F55 2.10"}, "gap_eV": {"r²SCAN+rVV10": 4.68, "HSE06-D3(BJ)": 5.76}, "dipole_e_Å": -0.18}, {"state": "(AlF₂(NMe₂))₂", "formula": "Al₂C₄H₁₂N₂F₄", "bonded_neighbours_Å": {"Al1": "F3 1.65, F2 1.65, N16 1.93, N4 1.93", "Al13": "F15 1.65, F14 1.65, N4 1.93, N16 1.93"}, "bader_charges_e": {"Al1": 2.56, "Al13": 2.56, "F15": -0.88, "N16": -1.57}}, {"state": "Ga(NMe₂)₃", "formula": "GaC₆H₁₈N₃", "bonded_neighbours_Å": {"Ga1": "N11 1.81, N20 1.81, N2 1.81"}, "bader_charges_e": {"Ga1": 1.65, "N20": -1.27}}, {"state": "GaF(NMe₂)₂", "formula": "GaC₄H₁₂N₂F", "bonded_neighbours_Å": {"Ga1": "F2 1.76, N3 1.79, N12 1.79"}, "bader_charges_e": {"Ga1": 1.75, "F2": -0.75, "N12": -1.28}}]}, "run_times": ["r²SCAN+rVV10 relaxation in our DFT code, with the learned potential PET-MAD choosing the steps, 22 runs (104 to 116 atoms): 40 to 580 s each on 16 vCPUs (AMD EPYC, AMD EPYC 9755, Intel Xeon, Intel Xeon 6975P-C).", "r²SCAN+rVV10 single point in our DFT code, with a search for lower electronic states, 22 runs (104 to 116 atoms): 45 to 262 s each on 16 vCPUs (AMD EPYC, AMD EPYC 9755, Intel Xeon, Intel Xeon Platinum 8259CL).", "search for low forms with the learned potential PET-MAD and D3(BJ), 9 runs (104 to 116 atoms): 747 to 4,035 s each on 16 vCPUs (AMD EPYC).", "search for low forms with the learned potential PET-MAD and D3(BJ) (108 atoms): 3,454 s on 32 vCPUs (AMD EPYC).", "rev-vdW-DF2 single point in our DFT code, with a search for lower electronic states, 4 runs (104 to 116 atoms): 74 to 118 s each on 16 vCPUs (AMD EPYC 9755).", "RPBE single point in our DFT code, with a search for lower electronic states, 4 runs (104 to 116 atoms): 40 to 63 s each on 16 vCPUs (AMD EPYC 9755).", "HSE06-D3(BJ) single point in our DFT code, with a search for lower electronic states, 4 runs (104 to 116 atoms): 12 to 19 s each on one H100.", "ωB97M-V single point in our DFT code, with a search for lower electronic states, 4 runs (104 to 116 atoms): 28 to 36 s each on one H100.", "search for a molecule's low forms with the learned potential OrbMol-v2, 7 runs (2 to 28 atoms): 16 to 105 s each on 8 vCPUs (AMD EPYC, Intel Xeon).", "r²SCAN+rVV10 relaxation of a molecule in our DFT code, with the learned potential OrbMol-v2 choosing the steps, 7 runs (2 to 28 atoms): 12 to 39 s each on 16 vCPUs (AMD EPYC).", "r²SCAN+rVV10 single point of a molecule in our DFT code, with a search for lower electronic states, 4 runs (2 to 12 atoms): 29 to 39 s each on 8 vCPUs (AMD EPYC).", "rev-vdW-DF2 single point of a molecule in our DFT code, with a search for lower electronic states, 4 runs (2 to 12 atoms): 18 to 26 s each on 8 vCPUs (AMD EPYC).", "RPBE single point of a molecule in our DFT code, with a search for lower electronic states, 4 runs (2 to 12 atoms): 9 to 16 s each on 8 vCPUs (AMD EPYC).", "HSE06-D3(BJ) single point of a molecule in our DFT code, with a search for lower electronic states, 3 runs (2 to 10 atoms): 19 to 29 s each on 8 vCPUs (AMD EPYC).", "ωB97M-V single point of a molecule in our DFT code, with a search for lower electronic states, 3 runs (2 to 10 atoms): 63 to 83 s each on 8 vCPUs (AMD EPYC).", "HSE06-D3(BJ) single point of a molecule in our DFT code, with a search for lower electronic states, 4 runs (12 to 28 atoms): 10 to 15 s each on one H200.", "ωB97M-V single point of a molecule in our DFT code, with a search for lower electronic states, 3 runs (12 to 28 atoms): 15 to 29 s each on one H200.", "r²SCAN+rVV10 single point of a molecule in our DFT code, with a search for lower electronic states, 3 runs (20 to 28 atoms): 35 to 44 s each on 16 vCPUs (AMD EPYC).", "rev-vdW-DF2 single point of a molecule in our DFT code, with a search for lower electronic states, 3 runs (20 to 28 atoms): 24 to 39 s each on 16 vCPUs (AMD EPYC, Intel Xeon).", "RPBE single point of a molecule in our DFT code, with a search for lower electronic states, 3 runs (20 to 28 atoms): 14 to 16 s each on 16 vCPUs (AMD EPYC).", "ωB97M-V single point of a molecule in our DFT code, with a search for lower electronic states (24 atoms): 20 s on one H100."]}